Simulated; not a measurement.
{"subject": "Diffusion of Br along the coincidence interface of Cu(111) with Ti-terminated TiN(111)", "series": ["Solutes and the host's own atoms diffusing along the coincidence interface of Cu(111) with Ti-terminated TiN(111), in which the moving element changes", "Diffusion of Br along interfaces of Cu (fcc), in which the liner or cap changes"], "method": "Plane-wave PAW r²SCAN, at a cutoff of 510 eV, with no spin–orbit coupling, zero-point energy, tunnelling or entropy. The periodic cell has 147 sites and one defect, 8.8 Å from its images. Its size is fixed, as are the atoms at its second interface, 14.7 Å away through the Cu and 9.6 Å on the other side. The perfect crystal's cell has 108 sites, and meshes that are about as dense. A learned potential proposed the defect's forms and the hops between them, some of several atoms at once, from 4.5 Å into the Cu, where heights are negative, to 1.0 Å beyond the interface. The guest wasn't tried on the sites of the TiN or inside that, where it may lie lower. An optimiser of ours then relaxed on r²SCAN's forces the forms that might be lowest, and the forms and saddles of the lowest routes, aiming at 0.03 eV/Å, on 6 k-points and with a Gaussian smearing of 0.25 eV. Those runs had no spin. It passed by those of the host's hops that the potential, corrected by the case's DFT results, put about 0.3 eV or more under their route's top. Hops in which atoms pass from site to site in a ring round the cell were left out. Each relaxed hop was traced from end to end, in steps that move no atom by more than about 1 Å, so a short one may have no points but its ends and its top. No frequencies were calculated. Each energy is a single point on 35 k-points, with a search for lower electronic states, extrapolated from a smearing of 0.15 eV. There the program solves a few k-points and interpolates to the rest, and the search's trials take a coarser mesh. The other methods are such single points on r²SCAN's deciding structures, on 35 k-points, scaled to their own volume of Cu: PBEsol (480 eV, lengths × 0.9964) and RPBE (480 eV, lengths × 1.0269). Lengths, charges and moments are r²SCAN's. A route is a chain of hops that carries Br on without end, at least partly along the named direction, and its migration barrier is its highest point over that defect's lowest form. A guest and its vacancy or extra atom travel together, within about half the cell's width, so routes on which they part are left out. Each activation energy counts from the lowest state in its own cell, so where the interface binds the mover it can have a higher one than the crystal and still carry more. An activation energy adds the cost of forming that defect from the lowest state of Br in the same cell, with the host's atoms taken from or given to the perfect crystal.", "known_errors": "In random cases without a gap, a second search, twice as hard and on another potential, changed the easiest direction's value by 0.03 eV on average (2% of the mean value), and by over 0.1 eV in 4 of 32, and the other direction's by 0.02 eV on average (1% of the mean value), and by over 0.1 eV in 3 of 32. In tests, mostly of metals' grain boundaries, a new search in a cell of about twice the area changed the easiest direction's value by 0.15 eV on average (8% of the mean value), and by over 0.1 eV in 7 of 12, and the other direction's by 0.13 eV on average (6% of the mean value), and by over 0.1 eV in 3 of 11. One ordered boundary or interface at 0 K isn't a real one, which is more disordered and has many routes.", "lab_check": "This sort missed its lab check, of activation energies along wires' interfaces. Differences between liners or caps were off by 0.39 eV, or 128% of their measured size. Real liners and caps are often amorphous, and ours are crystals.", "clean_interface": {"method": "r²SCAN", "surface_cells_of_wire_and_partner": [4, 3], "angle_between_their_shortest_lattice_vectors_deg": 30.0, "wire_strain_percent": 0, "partner_principal_strains_percent": [-2.4, -2.4], "wire_thickness_A": 14.7, "partner_thickness_A": 9.6, "wire_atoms_in_a_full_layer": 12, "wire_atoms_added_at_the_interface": 0, "wires_outer_layers": [{"atoms": 12, "spacing_from_the_partners_first_layer_A": 2.27}], "pairs_across_the_interface": {"Cu-N": {"shortest_A": 3.52}, "Cu-Ti": {"shortest_A": 2.5, "within_3.5_A": {"pairs_per_nm2": 54.2, "mean_A": 2.87}}}, "work_of_separation_J_m2": 3.65, "work_of_parting_one_layer_within_the_wire_J_m2": 3.0, "found_by": "learned potentials' searches over translations and the number of the wire's atoms, with the lowest forms relaxed in r²SCAN. The orientation and termination were chosen, and the interface was kept sharp."}, "in_the_perfect_crystal": [{"defect": "Br on a site", "searched": {"PET-MAD": {"starts": 5, "forms": 1}, "r²SCAN": {"forms": 1}}, "forms": [{"form": "A", "Br": {"neighbours_A": {"Cu": [2.64, 2.64, 2.64, 2.64, 2.64, 2.64, 2.64, 2.64, 2.64, 2.64, 2.64, 2.64]}, "next_atom_beyond_those_A": 3.6, "Voronoi_volume_A3": 13.0, "from_the_nearest_Cu_site_A": 0.0, "Bader_charge_e": -0.46}, "over_the_lowest_form_eV": {"r²SCAN": 0.0}}], "lowest_form_over_the_lowest_state_of_Br_here_eV": {"r²SCAN": 0.0, "PBEsol": 0.0, "RPBE": 0.0}}, {"defect": "Br in place of Cu, with one Cu vacancy", "searched": {"PET-MAD": {"starts": 20, "forms": 5, "paths": 9}, "r²SCAN": {"forms": 2, "paths": 2, "further_tops_looked_at": 1}}, "forms": [{"form": "A", "Br": {"neighbours_A": {"Cu": [2.43, 2.43, 2.43, 2.44, 2.69, 2.7]}, "next_atom_beyond_those_A": 3.02, "Voronoi_volume_A3": 15.3, "from_the_nearest_Cu_site_A": 0.75, "Bader_charge_e": -0.44}, "emptiest_Cu_site_before_it_was_emptied": {"neighbours_A": {"Cu": [2.53, 2.53, 2.53, 2.53, 2.53, 2.53, 2.53, 2.53, 2.53, 2.53, 2.53, 2.53]}, "next_atom_beyond_those_A": 3.58, "Voronoi_volume_A3": 11.4}, "nearest_atom_to_that_site_now_A": 1.78, "Br_to_that_A": 1.78, "over_the_lowest_form_eV": {"r²SCAN": 0.0}}, {"form": "B", "Br": {"neighbours_A": {"Cu": [2.63, 2.63, 2.63, 2.63, 2.63, 2.63, 2.63, 2.64, 2.64, 2.64, 2.66, 2.66]}, "next_atom_beyond_those_A": 3.58, "Voronoi_volume_A3": 13.0, "from_the_nearest_Cu_site_A": 0.01, "Bader_charge_e": -0.46}, "emptiest_Cu_site_before_it_was_emptied": {"neighbours_A": {"Cu": [2.53, 2.53, 2.53, 2.53, 2.53, 2.53, 2.53, 2.53, 2.53, 2.53, 2.53, 2.53]}, "next_atom_beyond_those_A": 3.58, "Voronoi_volume_A3": 11.4}, "nearest_atom_to_that_site_now_A": 2.41, "Br_to_that_A": 4.37, "over_the_lowest_form_eV": {"r²SCAN": 0.77}}], "lowest_form_over_the_lowest_state_of_Br_here_eV": {"r²SCAN": 0.37, "PBEsol": 0.56, "RPBE": 0.32}, "main_hops": [{"hop": 1, "between_forms": ["A", "A"], "atoms_that_move_A": [["Br", 1.03]], "Br_at_the_top": {"neighbours_A": {"Cu": [2.4, 2.4, 2.4, 2.41]}, "next_atom_beyond_those_A": 2.84, "Voronoi_volume_A3": 15.7, "Bader_charge_e": -0.44}, "top_over_its_two_ends_eV": {"r²SCAN": [0.02, 0.02]}, "top_over_the_lowest_form_eV": {"r²SCAN": 0.02}}, {"hop": 2, "between_forms": ["A", "B"], "atoms_that_move_A": [["Cu", 2.42]], "Cu_at_the_top": {"neighbours_A": {"Cu": [2.32, 2.34, 2.36, 2.38]}, "next_atom_beyond_those_A": 2.63, "Voronoi_volume_A3": 14.4, "Bader_charge_e": 0.08}, "top_over_its_two_ends_eV": {"r²SCAN": [1.07, 0.3]}, "top_over_the_lowest_form_eV": {"r²SCAN": 1.07}}], "lowest_route_in_any_direction": {"hops_in_a_repeat": 7, "repeat_A": 2.53, "highest_hop": 2, "migration_barrier_eV": {"r²SCAN": 1.07, "PBEsol": 1.03, "RPBE": 0.93}}}, {"defect": "Br as an interstitial, or on a site beside an interstitial Cu atom", "not_calculated": "The learned potential put this defect's forms, and any routes that it found, over 1 eV above another's."}], "at_the_interface": [{"defect": "Br on a site", "searched": {"PET-MAD": {"starts": 20, "forms": 4}, "r²SCAN": {"forms": 2}}, "forms": [{"form": "A", "Br": {"height_A": -0.8, "neighbours_A": {"Cu": [2.33, 2.55, 2.62, 2.78, 2.85, 2.88, 2.95], "Ti": [2.43, 2.7, 2.72]}, "next_atom_beyond_those_A": 3.02, "Voronoi_volume_A3": 14.1, "from_the_nearest_Cu_site_A": 0.51}, "over_the_lowest_form_eV": {"r²SCAN": 0.0}}], "lowest_form_over_the_lowest_state_of_Br_here_eV": {"r²SCAN": 0.27, "PBEsol": 0.05, "RPBE": 0.2}}, {"defect": "Br in place of Cu, with one Cu vacancy", "searched": {"PET-MAD": {"starts": 96, "forms": 54, "paths": 172}, "r²SCAN": {"forms": 9, "paths": 9, "further_tops_looked_at": 8}}, "forms": [{"form": "A", "Br": {"height_A": -0.77, "neighbours_A": {"Cu": [2.49, 2.6, 2.61], "Ti": [2.51, 2.53, 2.67]}, "next_atom_beyond_those_A": 3.11, "Voronoi_volume_A3": 16.7, "from_the_nearest_Cu_site_A": 1.41, "Bader_charge_e": -0.72}, "emptiest_Cu_site_before_it_was_emptied": {"height_A": -1.16, "neighbours_A": {"Cu": [2.4, 2.49, 2.53, 2.53, 2.54, 2.54, 2.54, 2.59, 2.66], "Ti": [2.5]}, "next_atom_beyond_those_A": 3.12, "Voronoi_volume_A3": 12.5}, "nearest_atom_to_that_site_now_A": 1.46, "Br_to_that_A": 1.46, "host_atoms_well_off_their_sites": 1, "over_the_lowest_form_eV": {"r²SCAN": 0.0}}, {"form": "B", "Br": {"height_A": -0.79, "neighbours_A": {"Cu": [2.44, 2.6, 2.7], "Ti": [2.51, 2.54, 2.71]}, "next_atom_beyond_those_A": 3.03, "Voronoi_volume_A3": 16.5, "from_the_nearest_Cu_site_A": 1.38, "Bader_charge_e": -0.72}, "emptiest_Cu_site_before_it_was_emptied": {"height_A": -1.16, "neighbours_A": {"Cu": [2.4, 2.49, 2.53, 2.53, 2.54, 2.54, 2.54, 2.59, 2.66], "Ti": [2.5]}, "next_atom_beyond_those_A": 3.12, "Voronoi_volume_A3": 12.5}, "nearest_atom_to_that_site_now_A": 1.46, "Br_to_that_A": 1.46, "over_the_lowest_form_eV": {"r²SCAN": 0.04}}, {"form": "C", "Br": {"height_A": -0.78, "neighbours_A": {"Cu": [2.52, 2.54, 2.65], "Ti": [2.55, 2.57, 2.58]}, "next_atom_beyond_those_A": 3.08, "Voronoi_volume_A3": 16.5, "from_the_nearest_Cu_site_A": 0.85, "Bader_charge_e": -0.67}, "emptiest_Cu_site_before_it_was_emptied": {"height_A": -1.06, "neighbours_A": {"Cu": [2.4, 2.4, 2.4, 2.6, 2.6, 2.6, 2.66, 2.66, 2.66], "Ti": [2.75, 2.75, 2.75]}, "next_atom_beyond_those_A": 3.63, "Voronoi_volume_A3": 12.3}, "nearest_atom_to_that_site_now_A": 1.66, "Br_to_that_A": 1.66, "over_the_lowest_form_eV": {"r²SCAN": 0.05}}, {"form": "D", "Br": {"height_A": -0.79, "neighbours_A": {"Ti": [2.55, 2.55, 2.55], "Cu": [2.56]}, "next_atom_beyond_those_A": 3.07, "Voronoi_volume_A3": 17.8, "from_the_nearest_Cu_site_A": 1.5, "Bader_charge_e": -0.73}, "emptiest_Cu_site_before_it_was_emptied": {"height_A": -1.16, "neighbours_A": {"Cu": [2.4, 2.49, 2.53, 2.53, 2.54, 2.54, 2.54, 2.59, 2.66], "Ti": [2.5]}, "next_atom_beyond_those_A": 3.12, "Voronoi_volume_A3": 12.5}, "nearest_atom_to_that_site_now_A": 1.51, "Br_to_that_A": 1.51, "host_atoms_well_off_their_sites": 4, "over_the_lowest_form_eV": {"r²SCAN": 0.06}}, {"form": "E", "Br": {"height_A": -0.81, "neighbours_A": {"Cu": [2.34, 2.53, 2.67, 2.8, 2.82, 2.91, 2.91], "Ti": [2.43, 2.69, 2.74]}, "next_atom_beyond_those_A": 3.02, "Voronoi_volume_A3": 14.1, "from_the_nearest_Cu_site_A": 0.5}, "emptiest_Cu_site_before_it_was_emptied": {"height_A": -3.23, "neighbours_A": {"Cu": [2.5, 2.5, 2.5, 2.52, 2.52, 2.52, 2.54, 2.54, 2.54, 2.56, 2.56, 2.56]}, "next_atom_beyond_those_A": 3.57, "Voronoi_volume_A3": 11.4}, "nearest_atom_to_that_site_now_A": 2.36, "Br_to_that_A": 4.35, "over_the_lowest_form_eV": {"r²SCAN": 1.39}}], "lowest_form_over_the_lowest_state_of_Br_here_eV": {"r²SCAN": 0.0, "PBEsol": 0.0, "RPBE": 0.0}, "main_hops": [{"hop": 1, "between_forms": ["B", "E"], "atoms_that_move_A": [["Cu", 2.3], ["Br", 1.41]], "Br_at_the_top": {"height_A": -0.8, "neighbours_A": {"Cu": [2.36, 2.7, 2.75, 2.78, 2.78, 2.91, 2.97, 3.07, 3.12], "Ti": [2.45, 2.64, 2.67], "N": [3.11]}, "next_atom_beyond_those_A": 3.58, "Voronoi_volume_A3": 14.4}, "top_over_its_two_ends_eV": {"r²SCAN": [1.43, 0.08]}, "top_over_the_lowest_form_eV": {"r²SCAN": 1.47}}, {"hop": 2, "between_forms": ["C", "E"], "atoms_that_move_A": [["Cu", 2.54], ["Cu", 2.07]], "Cu_at_the_top": {"height_A": -2.01, "neighbours_A": {"Cu": [2.32, 2.34, 2.36, 2.41, 2.43, 2.53, 2.71, 2.77, 2.9]}, "next_atom_beyond_those_A": 3.09, "Voronoi_volume_A3": 13.4, "Bader_charge_e": 0.0}, "top_over_its_two_ends_eV": {"r²SCAN": [1.53, 0.19]}, "top_over_the_lowest_form_eV": {"r²SCAN": 1.58}}, {"hop": 3, "between_forms": ["C", "one that isn't listed"], "atoms_that_move_A": [["Cu", 2.37], ["Cu", 2.14]], "Cu_at_the_top": {"height_A": -2.06, "neighbours_A": {"Cu": [2.32, 2.32, 2.38, 2.38, 2.42, 2.62, 2.66, 2.7, 2.87]}, "next_atom_beyond_those_A": 3.15, "Voronoi_volume_A3": 13.4, "Bader_charge_e": 0.04}, "top_over_the_lowest_form_eV": {"r²SCAN": 1.58}}], "lowest_route_along_[-101]": {"highest_hop": 3, "migration_barrier_eV": {"r²SCAN": 1.58, "PBEsol": 1.53, "RPBE": 1.38}}, "lowest_route_along_[1-21]": {"highest_hop": 3, "migration_barrier_eV": {"r²SCAN": 1.58, "PBEsol": 1.53, "RPBE": 1.38}}}, {"defect": "Br as an interstitial, or on a site beside an interstitial Cu atom", "no_result": "No form of it was relaxed at the interface in an otherwise unchanged host."}], "result": {"in the perfect crystal": {"carried_in_r²SCAN_by": "Br in place of Cu, with one Cu vacancy", "activation_energy_eV": {"r²SCAN": 1.44, "PBEsol": 1.59, "RPBE": 1.25}}, "along [-101]": {"carried_in_r²SCAN_by": "Br in place of Cu, with one Cu vacancy", "activation_energy_eV": {"r²SCAN": 1.58, "PBEsol": 1.53, "RPBE": 1.38}}, "along [1-21]": {"carried_in_r²SCAN_by": "Br in place of Cu, with one Cu vacancy", "activation_energy_eV": {"r²SCAN": 1.58, "PBEsol": 1.53, "RPBE": 1.38}}, "segregation_energy_eV_negative_if_bound": {"r²SCAN": -1.03, "PBEsol": -0.84, "RPBE": -0.97}, "easiest_top_over_the_lowest_state_in_the_perfect_crystal_eV": {"r²SCAN": 0.55, "PBEsol": 0.69, "RPBE": 0.41}, "easiest_direction_less_the_perfect_crystal_eV": {"r²SCAN": 0.14, "PBEsol": -0.06, "RPBE": 0.13}, "agreement": "The methods disagree on the sign. In PBEsol the activation energy is lower along the interface. In r²SCAN and RPBE the activation energy is higher along the interface. They span 0.20 eV, or 143% of the largest.", "with_the_segregation_energy_counted": {"about": "That difference plus the segregation energy is the change in the activation energy of the flux of Br, while it's dilute and in equilibrium with the perfect crystal. A strongly bound one soon fills its sites, and then gains less.", "easiest_direction_less_the_perfect_crystal_eV": {"r²SCAN": -0.89, "PBEsol": -0.9, "RPBE": -0.84}, "agreement": "The methods agree on the sign. In r²SCAN, PBEsol and RPBE that flux has a lower activation energy along the interface. They span 0.06 eV, or 7% of the largest."}, "log10_rates": {"about": "The common logarithm of (kT/h) exp(−E/kT), per second, with that activation energy as E. The prefactor is assumed, and entropies and correlation are left out, so it may be off by a few powers of ten.", "at_100_C": {"easiest direction": {"r²SCAN": -8.4, "PBEsol": -7.8, "RPBE": -5.7, "spread": 2.7}, "perfect crystal": {"r²SCAN": -6.6, "PBEsol": -8.6, "RPBE": -4.0, "spread": 4.6}}, "at_400_C": {"easiest direction": {"r²SCAN": 1.3, "PBEsol": 1.7, "RPBE": 2.8, "spread": 1.5}, "perfect crystal": {"r²SCAN": 2.4, "PBEsol": 1.2, "RPBE": 3.8, "spread": 2.6}}}}, "structures": {"of": "Br in place of Cu, with one Cu vacancy, at the interface, relaxed in r²SCAN", "cell_A": [[7.5849, 4.3791, 0.0], [-7.5849, 4.3791, 0.0], [0.0, 0.0, 24.2582]], "interface_at_z_A": 12.13, "symbols": "N N N Ti Ti Ti N N N Ti Ti Ti N N N Ti Ti Ti Cu Cu Cu Cu Cu Cu Cu Cu Cu Cu Cu Cu Ti Ti Ti N N N Ti Ti Ti N N N Ti Ti Ti Ti Ti Ti N N N Ti Ti Ti N N N Ti Ti Ti Ti Ti Ti N N N Ti Ti Ti N N N Ti Ti Ti Cu Cu Cu Cu Cu Cu Cu Cu Cu Cu Cu Cu Cu Cu Cu Cu Cu Cu Cu Cu Cu Cu Cu Cu Cu Cu Cu Cu Cu Cu Cu Cu Cu Cu Cu Cu Cu Cu Cu Cu Cu Cu Cu Cu Cu Cu Cu Cu Cu Cu Cu Cu Cu Cu Cu Cu Cu Cu Cu Cu Cu Cu Cu Cu Cu Cu Cu Cu Cu Cu Br", "lowest_form_A": [[-1.7, 2.94, 19.38], [0.83, 1.48, 19.42], [3.36, 0.02, 19.42], [2.54, 1.51, 20.56], [-2.52, 4.37, 20.56], [-0.04, 2.94, 20.56], [-4.22, 7.32, 19.38], [-1.7, 5.86, 19.42], [0.83, 4.4, 19.42], [0.01, 5.89, 20.56], [-5.05, 8.75, 20.56], [-2.57, 7.32, 20.56], [0.83, 7.32, 19.38], [3.36, 5.86, 19.42], [5.89, 4.4, 19.42], [5.06, 5.89, 20.56], [0.01, 8.75, 20.56], [2.49, 7.32, 20.56], [0.97, 2.94, 22.84], [2.03, 0.63, 22.84], [4.56, 0.86, 22.84], [-1.7, 2.94, 22.77], [-1.56, 7.32, 22.84], [-0.5, 5.01, 22.84], [2.03, 5.24, 22.84], [-4.22, 7.32, 22.77], [3.5, 7.32, 22.84], [4.56, 5.01, 22.84], [7.08, 5.24, 22.84], [0.83, 7.32, 22.77], [2.51, 1.51, 13.29], [-2.56, 4.36, 13.25], [-0.03, 2.99, 13.3], [-0.86, 1.49, 14.41], [1.65, 0.04, 14.42], [1.66, 2.96, 14.42], [3.35, 0.03, 15.64], [-1.71, 2.95, 15.65], [0.82, 1.49, 15.65], [-0.02, 0.03, 16.91], [-0.02, 2.95, 16.92], [2.51, 1.49, 16.92], [1.67, 2.94, 18.19], [-0.85, 1.48, 18.19], [1.68, 0.03, 18.18], [-0.03, 5.9, 13.24], [-5.05, 8.79, 13.28], [-2.57, 7.33, 13.24], [-3.39, 5.86, 14.41], [-0.88, 4.43, 14.42], [-0.88, 7.32, 14.42], [0.82, 4.41, 15.64], [-4.24, 7.33, 15.65], [-1.71, 5.86, 15.64], [-2.55, 4.41, 16.91], [-2.54, 7.32, 16.91], [-0.02, 5.87, 16.91], [-0.86, 7.32, 18.18], [-3.38, 5.86, 18.19], [-0.85, 4.4, 18.18], [5.02, 5.9, 13.29], [-0.04, 8.75, 13.22], [2.5, 7.33, 13.29], [1.66, 5.87, 14.42], [4.2, 4.41, 14.43], [4.18, 7.33, 14.45], [5.88, 4.41, 15.63], [0.82, 7.33, 15.64], [3.35, 5.87, 15.66], [2.51, 4.4, 16.92], [2.51, 7.32, 16.92], [5.04, 5.86, 16.92], [4.2, 7.32, 18.19], [1.67, 5.86, 18.19], [4.2, 4.4, 18.18], [2.17, 2.15, 0.64], [3.41, -0.01, 0.65], [0.85, -0.02, 0.65], [-0.37, 2.2, 0.65], [3.46, 1.42, 2.71], [2.18, 3.6, 2.71], [-0.34, 3.61, 2.72], [0.93, 1.41, 2.71], [-0.3, 0.65, 4.78], [-1.56, 2.85, 4.78], [0.97, 2.84, 4.78], [2.24, 0.65, 4.77], [1.02, -0.12, 6.82], [-0.26, 2.08, 6.84], [2.29, 2.09, 6.82], [3.54, -0.1, 6.85], [-0.23, 3.51, 8.86], [1.08, 1.31, 8.8], [3.58, 1.34, 8.9], [2.31, 3.51, 8.88], [2.78, 0.27, 11.04], [-1.55, 2.88, 11.06], [-0.36, 6.53, 0.65], [0.88, 4.36, 0.66], [-1.68, 4.36, 0.66], [-2.9, 6.58, 0.66], [0.93, 5.79, 2.71], [-0.34, 7.98, 2.72], [-2.87, 7.99, 2.72], [-1.6, 5.8, 2.71], [-2.83, 5.04, 4.77], [-4.08, 7.22, 4.77], [-1.56, 7.23, 4.78], [-0.3, 5.03, 4.77], [-1.53, 4.28, 6.83], [-2.77, 6.47, 6.84], [-0.24, 6.47, 6.81], [1.01, 4.27, 6.83], [-2.72, 7.86, 8.94], [-1.41, 5.74, 8.87], [1.05, 5.71, 8.88], [-0.18, 7.91, 8.89], [-1.21, 7.25, 11.03], [-0.1, 4.84, 10.96], [-2.52, 5.25, 10.94], [-4.07, 7.15, 11.05], [4.7, 6.53, 0.65], [5.94, 4.37, 0.66], [3.38, 4.36, 0.66], [2.16, 6.58, 0.66], [5.99, 5.8, 2.72], [4.71, 7.98, 2.72], [2.19, 7.99, 2.71], [3.46, 5.79, 2.71], [2.24, 5.03, 4.77], [0.97, 7.22, 4.76], [3.5, 7.22, 4.78], [4.77, 5.04, 4.79], [3.55, 4.27, 6.83], [2.29, 6.45, 6.83], [4.8, 6.48, 6.85], [6.07, 4.28, 6.87], [2.33, 7.86, 8.91], [3.61, 5.68, 8.89], [6.08, 5.71, 8.94], [4.84, 7.93, 8.96], [3.72, 6.9, 11.06], [4.89, 4.79, 11.03], [2.32, 4.93, 10.88], [1.18, 7.07, 11.04], [0.67, 1.55, 11.36]], "top_of_the_easiest_route_A": [[-1.7, 2.94, 19.38], [0.83, 1.48, 19.42], [3.36, 0.02, 19.42], [2.54, 1.51, 20.56], [-2.52, 4.37, 20.56], [-0.04, 2.94, 20.56], [-4.22, 7.32, 19.38], [-1.7, 5.86, 19.42], [0.83, 4.4, 19.42], [0.01, 5.89, 20.56], [-5.05, 8.75, 20.56], [-2.57, 7.32, 20.56], [0.83, 7.32, 19.38], [3.36, 5.86, 19.42], [5.89, 4.4, 19.42], [5.06, 5.89, 20.56], [0.01, 8.75, 20.56], [2.49, 7.32, 20.56], [0.97, 2.94, 22.84], [2.03, 0.63, 22.84], [4.56, 0.86, 22.84], [-1.7, 2.94, 22.77], [-1.56, 7.32, 22.84], [-0.5, 5.01, 22.84], [2.03, 5.24, 22.84], [-4.22, 7.32, 22.77], [3.5, 7.32, 22.84], [4.56, 5.01, 22.84], [7.08, 5.24, 22.84], [0.83, 7.32, 22.77], [2.53, 1.47, 13.26], [-2.53, 4.38, 13.32], [-0.04, 2.92, 13.25], [-0.83, 1.45, 14.43], [1.7, -0.01, 14.38], [1.67, 2.92, 14.42], [3.36, -0.0, 15.63], [-1.68, 2.93, 15.66], [0.84, 1.47, 15.63], [0.0, 0.01, 16.91], [0.0, 2.93, 16.91], [2.52, 1.47, 16.92], [1.67, 2.94, 18.19], [-0.85, 1.47, 18.19], [1.68, 0.02, 18.18], [0.02, 5.88, 13.27], [-5.03, 8.74, 13.29], [-2.56, 7.31, 13.3], [-3.38, 5.85, 14.44], [-0.83, 4.39, 14.44], [-0.85, 7.31, 14.43], [0.84, 4.38, 15.64], [-4.22, 7.3, 15.66], [-1.68, 5.85, 15.66], [-2.54, 4.39, 16.92], [-2.53, 7.31, 16.92], [0.0, 5.85, 16.91], [-0.85, 7.32, 18.19], [-3.38, 5.85, 18.19], [-0.85, 4.4, 18.19], [5.08, 5.84, 13.32], [0.01, 8.73, 13.24], [2.55, 7.29, 13.12], [1.71, 5.85, 14.4], [4.22, 4.38, 14.46], [4.21, 7.3, 14.42], [5.91, 4.38, 15.66], [0.86, 7.31, 15.62], [3.37, 5.86, 15.64], [2.52, 4.39, 16.92], [2.52, 7.31, 16.91], [5.05, 5.85, 16.92], [4.2, 7.32, 18.19], [1.68, 5.85, 18.18], [4.21, 4.4, 18.19], [2.1, 2.22, 0.65], [3.34, 0.05, 0.65], [0.78, 0.04, 0.65], [-0.44, 2.27, 0.64], [3.33, 1.54, 2.71], [2.06, 3.72, 2.72], [-0.47, 3.73, 2.71], [0.79, 1.54, 2.69], [-0.49, 0.83, 4.76], [-1.75, 3.03, 4.76], [0.78, 3.02, 4.78], [2.04, 0.85, 4.75], [0.76, 0.15, 6.78], [-0.53, 2.31, 6.81], [2.03, 2.34, 6.85], [3.29, 0.15, 6.79], [-0.49, 3.77, 8.83], [0.67, 1.61, 8.85], [3.26, 1.59, 8.91], [2.08, 3.83, 8.93], [0.97, 2.86, 10.92], [1.6, 0.64, 11.0], [-0.76, 1.0, 11.01], [-0.42, 6.6, 0.65], [0.82, 4.43, 0.66], [-1.74, 4.42, 0.65], [-2.97, 6.65, 0.65], [0.81, 5.91, 2.72], [-0.47, 8.1, 2.71], [-3.0, 8.11, 2.72], [-1.73, 5.92, 2.7], [-3.0, 5.23, 4.76], [-4.28, 7.41, 4.78], [-1.74, 7.4, 4.78], [-0.47, 5.21, 4.77], [-1.75, 4.52, 6.81], [-3.03, 6.71, 6.83], [-0.47, 6.7, 6.84], [0.79, 4.51, 6.84], [-3.03, 8.12, 8.92], [-1.76, 6.0, 8.85], [-0.49, 8.19, 8.9], [-1.66, 7.49, 10.95], [0.86, 6.01, 8.86], [-3.72, 4.73, 11.03], [-4.2, 7.13, 11.08], [4.63, 6.6, 0.65], [5.87, 4.43, 0.66], [3.32, 4.42, 0.66], [2.09, 6.65, 0.65], [5.85, 5.92, 2.71], [4.59, 8.11, 2.7], [2.06, 8.12, 2.71], [3.32, 5.92, 2.72], [2.06, 5.21, 4.8], [0.79, 7.4, 4.77], [3.31, 7.41, 4.76], [4.58, 5.21, 4.78], [3.32, 4.53, 6.89], [2.07, 6.71, 6.84], [4.55, 6.7, 6.81], [5.82, 4.5, 6.85], [1.96, 8.27, 8.81], [3.12, 6.7, 10.07], [5.64, 5.98, 8.9], [4.54, 8.19, 8.79], [5.22, 7.12, 11.1], [4.3, 4.91, 11.12], [1.79, 5.09, 11.06], [0.74, 7.26, 11.01], [-0.97, 4.72, 11.31]]}, "run_times": ["search for forms and paths on the learned potential PET-MAD, 21 runs (107 to 148 atoms): 2 to 3,303 s each on 8 vCPUs (AMD EPYC, Intel Xeon).", "search for forms and paths on the learned potential PET-MAD, 3 runs (146 to 148 atoms): 1,088 to 2,398 s each on 16 vCPUs (Intel Xeon).", "force constants on the learned potential PET-MAD, from which DFT's optimiser starts, 15 runs (146 to 148 atoms): 42 to 201 s each on 8 vCPUs (AMD EPYC, Intel Xeon).", "r²SCAN relaxations of forms, paths and saddles in the DFT code, 19 runs (146 to 148 atoms): 15 to 189 s each on one H100.", "r²SCAN single point, with a search for lower electronic states, in the DFT code, 15 runs (107 to 147 atoms): 42 to 69 s each on one H100.", "PBEsol stresses of the perfect crystal, for its lattice, in the DFT code (1 atoms): 4 s on 16 vCPUs (AMD EPYC).", "PBEsol single point, with a search for lower electronic states, in the DFT code, 9 runs (107 to 147 atoms): 23 to 34 s each on one H100.", "RPBE stresses of the perfect crystal, for its lattice, in the DFT code (1 atoms): 5 s on 16 vCPUs (AMD EPYC).", "RPBE single point, with a search for lower electronic states, in the DFT code, 9 runs (107 to 147 atoms): 24 to 39 s each on one H100.", "r²SCAN single point, with a search for lower electronic states, in the DFT code (147 atoms): 46 s on one H200.", "PBEsol single point, with a search for lower electronic states, in the DFT code (147 atoms): 26 s on one H200.", "RPBE single point, with a search for lower electronic states, in the DFT code (147 atoms): 28 s on one H200.", "r²SCAN relaxations of forms, paths and saddles in the DFT code, 5 runs (107 to 108 atoms): 195 to 610 s each on 8 vCPUs (AMD EPYC 9755)."]}